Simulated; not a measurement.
{"material": "amorphous Ba₃₅B₃₃Al₃₂ oxide", "family": "silicate glasses and oxynitrides", "design": {"base": "B", "second": "Ba", "second_percent": 35, "third": "Al", "third_percent": 32, "fourth": null, "fourth_percent": 0, "nitrogen": 0}, "nominal_atomic_percent": {"Al": 13.76, "B": 14.19, "Ba": 15.05, "O": 56.99}, "method": "One cell of this glass, which learned potentials quenched from the melt and DFT then relaxed. One cell's values scatter about the glass's. Springs kept the hot anions from pairing. So fast a quench leaves more disorder than a real glass has, and the composition may really crystallise or unmix. VASP then calculated the cells in r²SCAN+rVV10 at one k-point, without spin. A cell counts as relaxed if no force is over 0.15 eV/Å. A learned potential proposes how the ions follow a strain or a field, and directions in which it slides are pinned. That can leave one cell's modulus a fifth too high. The moduli are Voigt's averages, an upper bound. Neighbours are counted within 1.32 times the cation's usual distance to its three nearest anions, and their means are over the cations. The mean bond length averages each kind of bond's median. The formation energy is from the elements' crystals and molecules, whose runs had their own cutoff and k-meshes, with no correction. The electrons' responses are plain r²SCAN's. The spectrum is of independent electrons on a finer mesh, with the empty bands raised by HSE06's shift. Tauc's line is fitted where α is 30,000 to 200,000 per cm, and no gap is given where it ends well below the cells' lowest transitions. The index is at 633 nm, from ε∞ in a finite field, with that spectrum's dispersion.", "check_against_measurements": {"summary": "Against measurements on dense films and bulk glasses of oxides and oxynitrides, this method's mean error, and its root-mean-square error in a change, were: density 1% low and 5% (45 cases); Young's modulus 18% low and 21% (29 cases); index 1% high and 3% (34 cases); dielectric constant κ 3% low and 37% (76 cases); Tauc gap 13% low and 23% (31 cases, and 1 with no value). Over amorphous materials of all sorts, they were 1% high and 2% for 50 bond lengths, and 1% high and 13% for 53 coordination numbers. No formation energy or thermal conductivity was compared.", "properties": {"density": {"bar": "met", "least_change_taken_as_resolved": "12%"}, "Young's modulus": {"bar": "missed, with an error in a change of 21% (23% among films), against a bar of 11% and 64% for predicting no change", "least_change_taken_as_resolved": "26%"}, "refractive index": {"bar": "missed, with an error in a change of 4.1% among films, against a bar of 3.5% and 19% for predicting no change", "least_change_taken_as_resolved": "7%"}, "dielectric constant κ": {"bar": "missed, with an error in a change of 37% (45% among films), against a bar of 15% and 90% for predicting no change", "least_change_taken_as_resolved": "57%"}, "Tauc gap": {"bar": "missed, with an error in a change of 23%, against a bar of 9% and 39% for predicting no change", "least_change_taken_as_resolved": "26%"}, "mean bond length": {"bar": "missed, with an error in a change of 2.7% among films, against a bar of 2% and 22% for predicting no change", "least_change_taken_as_resolved": "4%"}, "mean coordination number": {"bar": "missed, with an error in a change of 13% (15% among films), against a bar of 10% and 69% for predicting no change", "least_change_taken_as_resolved": "17%"}}}, "atoms_in_the_cell": {"Al": 14, "B": 14, "Ba": 15, "O": 57}, "density_g_per_cm3": 3.93, "youngs_modulus_gpa": 57.582, "mean_coordination": 4.907, "mean_bond_length_angstrom": 2.228, "formation_energy_ev_per_atom": -3.086, "static_dielectric_constant": 9.235, "refractive_index": 1.67, "tauc_gap_ev": 5.987, "bulk_modulus_gpa": 56.63, "shear_modulus_gpa": 21.639, "electronic_dielectric_constant": 2.74, "hse06_gap_between_levels_at_gamma_ev": 5.337, "failures": [], "structure_from_the_learned_potential": {"cubic_cell_side_angstrom": 11.442, "positions_angstrom": {"Al": [[8.932, 8.413, 7.653], [0.208, 1.638, 11.422], [6.199, 0.165, 4.469], [3.521, 11.137, 5.372], [8.519, 1.122, 5.901], [8.903, 10.227, 4.004], [9.385, 6.614, 10.3], [9.24, 1.116, 1.943], [7.445, 5.702, 7.838], [11.193, 3.376, 2.236], [4.026, 5.804, 7.254], [1.881, 0.523, 7.81], [11.341, 2.495, 8.341], [6.143, 0.629, 1.317]], "B": [[1.793, 4.488, 3.817], [1.364, 10.848, 10.098], [3.321, 2.519, 4.529], [2.732, 9.478, 3.414], [10.522, 8.304, 5.385], [7.13, 5.904, 0.804], [3.821, 6.115, 4.389], [2.376, 3.258, 7.377], [0.063, 6.687, 11.231], [9.046, 3.312, 7.237], [9.274, 5.176, 1.581], [4.804, 2.746, 10.967], [7.841, 10.989, 8.198], [3.988, 7.727, 9.173]], "Ba": [[6.615, 8.501, 10.178], [5.811, 8.477, 6.085], [5.056, 11.438, 9.629], [9.938, 10.112, 11.034], [8.134, 3.133, 10.662], [6.654, 3.598, 3.244], [5.561, 2.62, 7.05], [1.434, 8.489, 7.403], [0.296, 0.898, 4.862], [2.833, 0.681, 1.802], [5.616, 8.93, 2.435], [0.471, 7.804, 2.576], [3.975, 6.024, 1.096], [1.894, 4.699, 9.972], [9.944, 5.283, 5.127]], "O": [[8.866, 5.288, 2.855], [6.525, 4.717, 0.94], [11.048, 5.99, 10.093], [5.41, 0.348, 2.902], [3.038, 1.159, 4.475], [0.948, 2.435, 1.367], [4.208, 7.565, 10.483], [7.777, 11.002, 9.544], [9.487, 2.61, 6.133], [10.334, 8.776, 6.675], [10.117, 2.234, 3.027], [2.11, 3.242, 4.316], [0.984, 0.018, 11.306], [7.819, 0.732, 7.477], [9.493, 11.356, 5.19], [3.186, 6.777, 8.468], [5.158, 11.379, 5.903], [5.732, 5.739, 7.514], [3.64, 6.513, 5.7], [0.049, 7.359, 5.203], [2.66, 5.545, 3.72], [4.56, 8.743, 8.431], [9.734, 3.231, 8.396], [9.181, 8.141, 9.372], [2.839, 1.961, 7.407], [4.948, 1.685, 0.485], [0.212, 0.953, 7.615], [0.699, 9.813, 9.586], [1.255, 6.468, 0.378], [10.252, 4.358, 1.117], [6.57, 7.12, 0.885], [2.427, 0.01, 9.41], [2.987, 8.605, 2.401], [8.573, 5.857, 0.522], [7.578, 1.612, 1.568], [3.732, 9.672, 4.393], [9.773, 8.706, 4.3], [4.92, 6.337, 3.672], [3.343, 4.219, 7.4], [8.038, 5.745, 9.475], [0.422, 2.546, 9.984], [1.05, 3.598, 7.495], [8.159, 7.015, 6.897], [4.498, 3.09, 4.686], [7.971, 4.156, 7.067], [3.893, 3.703, 11.211], [9.976, 1.289, 0.331], [0.513, 4.604, 3.33], [7.767, 9.749, 7.531], [7.164, 1.568, 4.898], [6.014, 10.555, 0.438], [1.597, 10.237, 3.471], [10.519, 7.558, 0.257], [5.558, 2.58, 9.815], [9.309, 10.856, 2.41], [2.295, 10.822, 6.565], [7.149, 10.095, 4.266]]}}, "structure_relaxed_by_dft": {"cubic_cell_side_angstrom": 11.394, "positions_angstrom": {"Al": [[8.891, 8.401, 7.621], [0.226, 1.629, 11.386], [6.172, 0.168, 4.45], [3.509, 11.084, 5.359], [8.5, 1.129, 5.862], [8.866, 10.172, 3.98], [9.358, 6.587, 10.246], [9.204, 1.116, 1.943], [7.406, 5.683, 7.8], [11.151, 3.371, 2.23], [3.991, 5.786, 7.229], [1.865, 0.504, 7.785], [11.279, 2.465, 8.295], [6.124, 0.62, 1.308]], "B": [[1.78, 4.49, 3.808], [1.36, 10.775, 10.081], [3.298, 2.519, 4.51], [2.726, 9.416, 3.418], [10.485, 8.268, 5.365], [7.1, 5.87, 0.772], [3.815, 6.111, 4.378], [2.342, 3.24, 7.323], [0.087, 6.658, 11.162], [9.004, 3.296, 7.213], [9.244, 5.172, 1.56], [4.78, 2.74, 10.915], [7.813, 10.981, 8.178], [3.958, 7.71, 9.16]], "Ba": [[6.592, 8.484, 10.133], [5.783, 8.444, 6.065], [5.019, 11.393, 9.576], [9.886, 10.077, 11.004], [8.096, 3.101, 10.615], [6.622, 3.607, 3.231], [5.542, 2.622, 7.015], [1.424, 8.428, 7.383], [0.31, 0.878, 4.83], [2.839, 0.655, 1.797], [5.606, 8.868, 2.423], [0.473, 7.729, 2.565], [3.945, 6.003, 1.091], [1.896, 4.647, 9.929], [9.881, 5.264, 5.108]], "O": [[8.83, 5.293, 2.833], [6.511, 4.673, 0.913], [11.022, 5.973, 10.008], [5.379, 0.348, 2.888], [3.029, 1.155, 4.467], [0.967, 2.438, 1.371], [4.18, 7.572, 10.473], [7.748, 11.006, 9.528], [9.47, 2.613, 6.102], [10.29, 8.766, 6.647], [10.085, 2.224, 3.025], [2.082, 3.236, 4.307], [0.983, 0.002, 11.29], [7.798, 0.765, 7.443], [9.457, 11.297, 5.164], [3.169, 6.736, 8.465], [5.144, 11.346, 5.891], [5.696, 5.71, 7.48], [3.615, 6.518, 5.686], [0.057, 7.313, 5.204], [2.658, 5.536, 3.71], [4.523, 8.721, 8.396], [9.674, 3.195, 8.384], [9.143, 8.118, 9.333], [2.816, 1.945, 7.376], [4.937, 1.654, 0.452], [0.193, 0.918, 7.581], [0.707, 9.726, 9.581], [1.276, 6.422, 0.363], [10.22, 4.344, 1.1], [6.526, 7.08, 0.857], [2.412, 0.003, 9.385], [2.98, 8.548, 2.397], [8.544, 5.847, 0.499], [7.546, 1.614, 1.567], [3.736, 9.615, 4.39], [9.731, 8.651, 4.272], [4.93, 6.328, 3.675], [3.304, 4.206, 7.343], [8.006, 5.719, 9.429], [0.455, 2.494, 9.924], [1.011, 3.571, 7.429], [8.111, 7.006, 6.865], [4.473, 3.106, 4.649], [7.934, 4.146, 7.027], [3.88, 3.698, 11.202], [9.945, 1.303, 0.338], [0.5, 4.616, 3.318], [7.725, 9.734, 7.52], [7.145, 1.569, 4.859], [5.992, 10.498, 0.436], [1.588, 10.18, 3.485], [10.491, 7.518, 0.248], [5.515, 2.59, 9.746], [9.26, 10.803, 2.384], [2.289, 10.755, 6.55], [7.115, 10.05, 4.253]]}}, "run_times": ["melt and quench on the learned potential PET-MAD-S 1.6 (with VASP's single points, to correct its pressure), 6 runs (100 atoms): 7,331 to 7,776 s each on 4 vCPUs (AMD EPYC).", "r²SCAN+rVV10 relaxation in VASP, 6 runs (100 atoms): 244 to 1,265 s each on 16 vCPUs (AMD EPYC, Intel Xeon).", "r²SCAN response to a field in VASP, 4 runs (100 atoms): 560 to 1,013 s each on 16 vCPUs (AMD EPYC, Intel Xeon).", "r²SCAN+rVV10 force constants in VASP, 4 runs (100 atoms): 350 to 1,020 s each on 16 vCPUs (Intel Xeon).", "r²SCAN+rVV10 elastic constants in VASP, 6 runs (100 atoms): 533 to 1,176 s each on 16 vCPUs (AMD EPYC, Intel Xeon).", "HSE06 levels in VASP, 4 runs (100 atoms): 134 to 337 s each on 16 vCPUs (AMD EPYC, Intel Xeon).", "r²SCAN optical spectrum in VASP, 4 runs (100 atoms): 423 to 597 s each on 16 vCPUs (AMD EPYC)."]}